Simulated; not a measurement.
{"fragment": "Cu(C2H4)", "formula": "CuC2H4", "face": "θ-CuAl₂(001)", "about": "Part of a network of reactions for the thermal atomic layer deposition of CuAl2 on itself. The slab was cut from the crystal at rev-vdW-DF2's lattice (a = 6.044, c = 4.870 Å), and is 7.1 Å thick, with its lowest 55% of atoms held and Al outermost. In rev-vdW-DF2 it had the lowest surface energy of 29 endings of 9 low-index faces that aren't polar, each in its smallest cell, at chemical potentials midway between those of the film's equilibria with its two neighbouring solids. In rev-vdW-DF2's tests of this slab with Cl, CO and an adatom, a finer k-mesh than the energies' moved an energy of adsorption by up to 0.07 eV (5.8%), a wider cell (where the site was the same) by 0.02 eV (1.8%), and more held layers by 0.10 eV (8.0%), where the percentages are of those energies' mean size. The film is taken to be this form of the crystal, though it may grow in another, or be amorphous.", "method": "Plane-wave PAW DFT. rev-vdW-DF2 made the structures and vibrations, from starts that learned potentials proposed, and r²SCAN+rVV10, optB88-vdW and RPBE are single points on those structures. optB88-vdW is close kin to rev-vdW-DF2, so their agreement shows little, and RPBE has no dispersion, so it binds large fragments too weakly. A star marks what is adsorbed. Each fragment is alone in its cell on a clean face, where a film that grows is crowded and rough. Energies are electronic, with no zero-point energy unless they say so. The slab is Al64Cu24, with its lowest 48 atoms held, in a cell of 1.46 nm² by 22.5 Å, with a dipole correction. Its k-mesh is 3×3 for structures and 3×3 for energies, which are extrapolated from a Gaussian smearing of 0.2 eV. Each energy had a search for lower electronic states. rev-vdW-DF2's also tested for a magnet, and the other methods have spin only where it found one. Free molecules and solids were relaxed in rev-vdW-DF2 too, in cells and meshes of their own, and each method has one cutoff for them and the slab. Atoms count as bonded within 1.22 times the sum of their covalent radii plus 0.1 Å, and hollows of different stacking aren't told apart. Wavenumbers are with the slab held still, so by the reduced mass the stretch of a bond to one of its atoms is too low, by up to about half where that atom is much the lighter.", "search": "The learned potential PET-MAD relaxed 112 starts, which were made by docking it at random sites. It then tried 64 changes to the lowest. Another learned potential relaxed 144 more starts. DFT relaxed 5 of the proposed structures.", "known_errors": ["Against 9 binding energies of H, O and small molecules on Ru, Rh and Ir, derived from measurements, the mean absolute error was 0.33 eV (29% of the mean size) in rev-vdW-DF2, 0.49 (43%) in r²SCAN+rVV10, 0.33 (29%) in optB88-vdW and 0.29 (25%) in RPBE. In rev-vdW-DF2, all of them were too strong. RPBE's error is mostly that of NH₃ and two alkanes, which it binds too weakly or not at all. In rev-vdW-DF2, 7 differences between them of over 0.2 eV (0.61 on average) were 25% off, and 100% had the right sign. So rev-vdW-DF2 missed our pass mark (0.2 eV and 25%, with differences under 50% off and 85% right in sign). Trends between faces are barely tested. No measured case had a halogen, a precursor or a large ligand, or was on Mo or a compound.", "In all 26 whole reactions that were checked against tabulated enthalpies (of metal halides, carbonyls and RuO₄), all four methods put the way from the gaseous precursor to the film too far uphill, by a mean 1.6 to 1.9 eV a molecule (47% to 57% of the mean size). Their spread doesn't show this error, and how it's shared among the steps is unknown.", "A random 75 early fragments were searched again, about three times as hard and from another seed. In rev-vdW-DF2 that found a state over 0.1 eV lower (3% of a mean formation energy) in 6 of them, by at most 0.8 eV. The larger ones among them had had about 50 to 65 starts on PET-MAD, where later ones have 112."], "first_starts_that_became_something_else_on_PET-MAD": {"Cu* + C2H4*": 2}, "formation_energy_eV": {"reaction": "Cu(solid) + 2 CH4(g) → Cu(C2H4)* + 2 H2(g)", "rev-vdW-DF2": 1.75, "r²SCAN+rVV10": 1.93, "optB88-vdW": 1.73, "RPBE": 2.09, "range": "0.36 eV, 19% of their mean size (0.20 eV without RPBE)", "signs": "agree"}, "in_rev-vdW-DF2": {"bonded": "Cu to 4 Al and 1 Cu", "bonds_to_the_slab_Å": {"Cu1–Cu(s)": [2.35], "Cu1–Al(s)": [2.54, 2.54, 2.6, 2.6]}, "own_bonds_Å": {"Cu1–C2": 2.08, "C2–H3": 1.09, "C2–H4": 1.09, "Cu1–C5": 2.08, "C2–C5": 1.4, "C5–H6": 1.09, "C5–H7": 1.09}, "bader_charge_e": -0.67, "bader_charges_e": {"Cu1": -0.57, "C2": -0.13, "H3": 0.04, "H4": 0.04, "C5": -0.13, "H6": 0.04, "H7": 0.04}, "work_function_eV": {"clean": 4.06, "with_it": 3.85}, "d_band_centre_of_the_bonded_atoms_when_clean_eV": -3.8, "largest_move_of_a_slab_atom_Å": 0.15, "wavenumbers_cm-1": "57 60 73 111 125 153 347 390 562 799 863 877 894 1189 1217 1415 1494 3040 3045 3115 3139", "poses_and_their_eV_above_it_on_the_structures_mesh": [["Cu to 4 Al and 1 Cu", 0.0], ["Cu to 4 Al and 1 Cu; C to 1 Al (×2)", 0.18], ["Cu to 3 Al; C to 1 Al (×2)", 0.31]], "structure_Å": "Cu1 0.00 0.00 1.27; C2 0.63 0.31 3.23; H3 0.71 1.38 3.38; H4 1.54 -0.27 3.37; C5 -0.62 -0.32 3.23; H6 -1.53 0.25 3.38; H7 -0.70 -1.40 3.37; Cu(s) 0.00 0.00 -1.08; Al(s) -2.05 -0.97 0.14; Al(s) -0.96 2.09 0.06; Al(s) 0.96 -2.09 0.06; Al(s) 2.05 0.97 0.14"}, "doubts": ["Some of these results are doubtful; see the notes after them."], "notes_on_the_results": {"doubts": ["In DFT 1 of its 5 starts didn't stay whole, and the lowest of those became Cu* + C2H4*, so this minimum may be a high and short-lived one, whose energy is no guide to how strongly the face binds it."]}, "run_times": ["a search for a fragment's poses with the learned potential PET-MAD (95 atoms): 600 s on 16 vCPUs (AMD EPYC).", "relaxations with a learned potential, and not DFT (95 atoms): 29 s on one shared H100.", "rev-vdW-DF2 relaxation of a slab, 6 runs (88 to 95 atoms): 45 to 546 s each on 16 vCPUs (AMD EPYC, Intel Xeon).", "rev-vdW-DF2 single point on a slab, with a search for lower electronic states, 3 runs (88 to 95 atoms): 23 to 334 s each on 16 vCPUs (AMD EPYC).", "r²SCAN+rVV10 single point on a slab, with a search for lower electronic states, 2 runs (88 to 95 atoms): 96 to 179 s each on 16 vCPUs (AMD EPYC).", "optB88-vdW single point on a slab, with a search for lower electronic states, 2 runs (88 to 95 atoms): 29 to 62 s each on 16 vCPUs (AMD EPYC).", "RPBE single point on a slab, with a search for lower electronic states, 2 runs (88 to 95 atoms): 28 to 55 s each on 16 vCPUs (AMD EPYC).", "rev-vdW-DF2 force constants of an adsorbate by finite differences in the DFT code, 2 runs (95 atoms): 327 to 863 s each on 16 vCPUs (AMD EPYC)."]}